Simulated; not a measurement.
{"step": "Zn(C2H5)2F* + MoF5* → Mo(C2H5)F5* + Zn(C2H5)F*", "face": "Mo(110)", "about": "Part of a network of reactions for the thermal atomic layer deposition of Mo on itself. The slab was cut from the crystal at rev-vdW-DF2's lattice (a = 3.149 Å), and is 6.7 Å thick, with its lowest 50% of atoms held. In rev-vdW-DF2's tests of this slab with Cl, CO and an adatom, a finer k-mesh than the energies' moved an energy of adsorption by up to 0.03 eV (1.5%), a wider cell (where the site was the same) by 0.02 eV (0.8%), and more held layers by 0.02 eV (0.9%), where the percentages are of those energies' mean size. ", "method": "Plane-wave PAW DFT in our DFT code. rev-vdW-DF2 made the structures and vibrations, from starts that learned potentials proposed, and r²SCAN+rVV10, optB88-vdW and RPBE are single points on those structures. optB88-vdW is close kin to rev-vdW-DF2, so their agreement shows little, and RPBE has no dispersion, so it binds large fragments too weakly. A star marks what is adsorbed. Each fragment is alone in its cell on a clean face, where a film that grows is crowded and rough. Energies are electronic, with no zero-point energy unless they say so. The slab is Mo100, with its lowest 50 atoms held, in a cell of 1.75 nm² by 25 Å, with a dipole correction. Its k-mesh is 2×2 shifted for structures and 3×3 for energies, which are extrapolated from a Gaussian smearing of 0.2 eV. Each energy had a search for lower electronic states. rev-vdW-DF2's also tested for a magnet, and the other methods have spin only where it found one. Wavenumbers are with the slab held still, so by the reduced mass the stretch of a bond to one of its atoms is too low, by up to about half where that atom is much the lighter. Reactants and products are each at their lowest found, and apart, from runs that aren't among those timed here. For a metal complex that any cycle doses, a whole silane, H2, O2, O3 and N2O, that is only among the forms in which it lands from the gas. Atoms count as bonded within 1.22 times the sum of their covalent radii plus 0.1 Å, and hollows of different stacking aren't told apart.", "search": "The learned potential PET-MAD began 36 scans and 80 guesses with the bonds half made, and refined the lowest, which it also tried at 24 other places. Another learned potential climbed from 32 copies of the lowest tops. DFT tried 2 of the lowest paths, and a lower one may exist. Moves between sites and conformers are taken to be faster than the step. One calculator jumped between all these structures, which is the likely cause of any warning on its trajectory's energy.", "known_errors": ["Against 15 barriers of small molecules on Ru, Rh, Ir and NiAl, derived from measurements (three are those of functionals that match molecular beams, one of them RPBE), the mean absolute error was 0.41 eV (46% of the mean size) in rev-vdW-DF2, 0.50 (55%) in r²SCAN+rVV10, 0.35 (39%) in optB88-vdW and 0.16 (18%) in RPBE. On average rev-vdW-DF2 put the 7 from the gas 0.56 eV (77%) too low, the 5 splittings on the surface 0.29 eV (31%) too low and the 3 recombinations 0.28 eV (22%) too high. In rev-vdW-DF2, 29 differences between them of over 0.2 eV (0.87 on average) were 58% off, and 86% had the right sign. So rev-vdW-DF2 missed our pass mark (0.2 eV and 25%, with differences under 50% off and 85% right in sign). RPBE met it. Trends between faces are barely tested. No measured case had a halogen, a precursor or a large ligand, or was on Mo or a silicide.", "In all 26 whole reactions that were checked against tabulated enthalpies (of metal halides, carbonyls and RuO₄), all four methods put the way from the gaseous precursor to the film too far uphill, by a mean 1.6 to 1.9 eV a molecule (47% to 57% of the mean size). Their spread doesn't show this error, and how it's shared among the steps is unknown.", "A random 162 steps were searched again on PET-MAD alone, about three times as hard and from another seed. In rev-vdW-DF2 its top was over 0.1 eV lower (about 14% of a typical barrier) in 24, and that much higher in 11. Only 10 of the lower ones were converged saddles that lead to the products, and those were at most 0.5 eV lower.", "As a test of the program alone, VASP made r²SCAN+rVV10 single points on the same structures for 1099 steps of smaller fragments without spin. Its barriers differed from our DFT code's by a mean 0.004 eV (0.6% of their mean size), and by at most 0.03."], "outcome": "On the lowest proposed path DFT couldn't converge this step's saddle, so the barrier is only an estimate, which may be too high or too low. The top is no stationary point: DFT relaxed it with its reacting coordinates held where PET-MAD's path was highest, and with springs on any other bond within the adsorbate that was about to part. ", "in_rev-vdW-DF2": {"apart": {"Zn(C2H5)2F*": "Zn to 3 Mo; C to 1 Mo (×2); F to 1 Mo", "MoF5*": "Mo to 4 Mo; F to 1 Mo (×4)", "Zn(C2H5)F*": "Zn to 4 Mo; C to 1 Mo; H to 1 Mo; F to 1 Mo"}, "at_the_top": {"bonds_to_the_slab_Å": {"Zn1–Mo(s)": [2.69, 2.69, 3.04, 3.14], "H3–Mo(s)": [2.08], "F16–Mo(s)": [2.02], "Mo17–Mo(s)": [2.48, 3.03, 3.05, 3.3], "F19–Mo(s)": [2.1], "F20–Mo(s)": [2.13], "F21–Mo(s)": [2.17, 2.25], "F22–Mo(s)": [2.17]}, "own_bonds_Å": {"Zn1–C2": 2.33, "C2–C5": 1.51, "Zn1–C9": 2.02, "C9–C12": 1.53, "Zn1–F16": 2.18, "C2–Mo17": 2.52, "Mo17–F18": 1.93, "Mo17–F19": 2.08, "Mo17–F20": 2.02, "Mo17–F21": 2.43, "Mo17–F22": 2.04}, "bader_charge_e": -2.29, "bader_charges_e": {"Zn1": 0.56, "C2": -0.37, "C5": 0.03, "C9": -0.33, "C12": 0.04, "F16": -0.7, "Mo17": 1.71, "F18": -0.62, "F19": -0.67, "F20": -0.66, "F21": -0.72, "F22": -0.68}, "work_function_eV": {"clean": 4.84, "with_it": 4.92}, "d_band_centre_of_the_bonded_atoms_when_clean_eV": -0.2, "largest_move_of_a_slab_atom_Å": 0.19, "wavenumbers_cm-1": "373i 23 38 62 67 73 88 90 98 108 117 128 133 135 153 174 179 183 194 202 216 234 243 249 269 293 301 331 340 350 384 406 406 443 454 508 556 565 780 871 891 928 990 1006 1018 1132 1169 1175 1281 1342 1357 1362 1422 1423 1430 1438 2595 2626 2912 2924 2943 2962 2978 2997 3016 3073", "structure_Å": "Zn1 0.00 0.00 2.15; C2 1.72 1.45 2.77; H3 1.52 2.02 1.82; H4 2.17 0.46 2.80; C5 1.17 2.09 4.03; H6 1.81 1.81 4.88; H7 1.17 3.18 3.93; H8 0.14 1.80 4.27; C9 -0.94 -1.65 2.84; H10 -1.13 -2.46 2.09; H11 -0.15 -2.09 3.47; C12 -2.23 -1.37 3.61; H13 -2.64 -2.29 4.06; H14 -3.01 -0.94 2.96; H15 -2.07 -0.64 4.42; F16 -1.71 1.36 2.20; Mo17 4.05 2.23 2.24; F18 4.18 1.44 4.00; F19 5.95 1.38 2.17; F20 5.26 3.85 2.22; F21 3.86 -0.15 1.75; F22 2.81 3.84 2.23; Mo(s) -1.02 -1.35 0.07; Mo(s) -1.90 1.31 0.18; Mo(s) 1.73 -1.35 -0.09; Mo(s) 0.85 1.32 -0.02; Mo(s) 2.67 3.86 0.07; Mo(s) 3.54 1.25 0.02; Mo(s) 5.42 3.87 0.09; Mo(s) 6.38 1.25 0.12; Mo(s) 4.54 -1.33 0.07"}}, "notes": ["Mo(C2H5)F5* has no energy, as it relaxed to Mo(C2H5)F3* + 2 F*.", "Whatever has over nine atoms other than H is in a wider cell than the rest. Each energy is taken against its own cell's clean slab."], "run_times": ["a search for a fragment's poses with the learned potential PET-MAD (116 atoms): 834 s on 16 vCPUs (AMD EPYC).", "a search for a step's saddles with the learned potential PET-MAD (122 atoms): 4,396 s on 16 vCPUs (AMD EPYC).", "rev-vdW-DF2 search for a saddle and its ends in our DFT code, with the learned potential PET-MAD choosing the steps (122 atoms): 9,323 s on 16 vCPUs (Intel Xeon).", "rev-vdW-DF2 relaxation of a slab in our DFT code (100 atoms): 112 s on 16 vCPUs (AMD EPYC).", "rev-vdW-DF2 single point on a slab in our DFT code, with a search for lower electronic states, 3 runs (100 to 122 atoms): 64 to 725 s each on 16 vCPUs (AMD EPYC).", "r²SCAN+rVV10 single point on a slab in our DFT code, with a search for lower electronic states, 2 runs (100 to 122 atoms): 253 to 352 s each on 16 vCPUs (AMD EPYC).", "optB88-vdW single point on a slab in our DFT code, with a search for lower electronic states, 2 runs (100 to 122 atoms): 78 to 110 s each on 16 vCPUs (AMD EPYC).", "RPBE single point on a slab in our DFT code, with a search for lower electronic states, 2 runs (100 to 122 atoms): 63 to 119 s each on 16 vCPUs (AMD EPYC).", "searches for saddles and their ends with a learned potential, and not DFT (122 atoms): 51 s on one shared H100.", "rev-vdW-DF2 force constants of an adsorbate by finite differences in our DFT code, 4 runs (122 atoms): 889 to 2,957 s each on 16 vCPUs (AMD EPYC, Intel Xeon)."]}